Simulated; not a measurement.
{"formula": "MgSnO3", "space_group": "R3c", "property": "pair of antisites", "of": {"defect": "Mg and Sn on each other's sites", "charge": 0}, "method": {"name": "r²SCAN supercell, relaxed in a fixed cell", "program": "dft", "known_error": "It wasn't checked against measurement; in our tests larger cells changed it by up to 0.52 eV, and may change it by more where the two atoms aren't neighbours or leave their sites."}, "notes": ["Two nearby atoms of unlike elements, from among Mg and Sn, were exchanged in a supercell of 80 atoms that repeats every 10.5 Å, and all atoms were relaxed in the fixed cell.", "Only the neutral defect was calculated, though in a crystal with a gap a charged one may cost less.", "The values leave out spin–orbit coupling.", "The remaining notes are on the crystal's structure and ground state.", "The gap in r²SCAN is typically 20 to 30% too narrow, by our tests."], "structure": {"cell": {"a": 5.238, "c": 14.04}, "sites": [["Mg", "6a", 0, 0, 0], ["Sn", "6a", 0, 0, 0.2091], ["O", "18b", 0.0355, 0.3635, 0.2741]], "relaxed_in": "r²SCAN", "starting_structure": "a calculated one from the Alexandria database"}, "values": {"energy_to_exchange_two_nearby_atoms_eV": 0.81}, "ground_state": {"method": "r²SCAN", "program": "dft", "energy_above_hull_meV_per_atom": 6, "magnetic_order": "none"}, "notes_on_the_results": {"notes": ["The cheapest pair is Mg–Sn (2.94 Å), whose exchange takes 0.81 eV.", "The mean distance to the atoms that were nearest to each site goes from 2.11 to 2.06 Å with Sn on Mg's site (6 O) and from 2.08 to 2.16 Å with Mg on Sn's site (6 O, which end at 1.99 to 2.34 Å).", "The crystal's gap in r²SCAN is 3.18 eV, and the swap leaves no level deep in it, and no free electrons or holes. Its filled levels lie up to about 0.2 eV above the valence band.", "A learned potential (PET-OMat) gave DFT its first guesses, and found no other low minimum by pushing the atoms around this pair, leaving aside any in which it goes back. Also relaxed: Mg–Sn (3.08 Å), 0.23 eV higher."]}, "run_times": {"this_property": ["The learned potential PET-OMat, relaxations of a supercell with an antisite pair (80 atoms, 2 defect positions): 47 s on 16 vCPUs (AMD EPYC).", "r²SCAN relaxation in a fixed cell, 3 runs (80 atoms, 9 k-points, 5 steps): 18 to 32 s each on 16 vCPUs (AMD EPYC), summing to 75 s.", "r²SCAN single point, 5 runs (80 atoms): from 22 s to 33 s (both of those: 9 k-points, spin-polarised) on 16 vCPUs (AMD EPYC), summing to 2.2 min.", "r²SCAN single point, 2 runs (10 atoms): 5 s (72 k-points) and 7 s (200 k-points) on 4 vCPUs (AMD EPYC).", "Together these used 69 vCPU-minutes.", "Its runs, timed or not, include those on the perfect crystal."]}}